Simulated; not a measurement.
{"formula": "AlTiNbO6", "space_group": "P4_2nm", "property": "refractive index and optical absorption", "method": {"name": "r²SCAN by independent particles, moved to HSE06's gap, without excitons, local fields, phonons or spin–orbit coupling", "program": "dft", "known_error": "In our tests on 54 crystals with direct gaps over 1.2 eV, it missed the refractive index measured below the gap by 3% on average, while Abbe numbers were about a quarter too high, and absorption near the edge was often only half the measured."}, "notes": ["The onsets share the error of HSE06's gap. In our tests on 25 oxides of early transition metals to which it gave 2 to 4 eV, HSE06 missed the measured gap, mostly an edge of absorption, by 0.4 eV on average, and was usually too wide.", "The remaining notes are on the crystal's structure and ground state.", "The gap in r²SCAN is typically 20 to 30% too narrow, by our tests."], "values": {"refractive_index_at_long_wavelengths": 2.26, "electronic_permittivity": 5.09, "refractive_index_at_589_nm": 2.34, "refractive_index_at_589_nm_by_polarisation": {"across c": 2.28, "along c": 2.44}, "birefringence_at_long_wavelengths": 0.149, "birefringence_at_589_nm": 0.16, "abbe_number": 20, "onset_of_direct_absorption_at_1_per_μm_eV": 4.21, "onset_above_band_gap_eV": 0.72, "onset_of_direct_absorption_at_10_per_μm_eV": 4.36, "direct_absorption_at_589_nm_per_μm": 0, "efficiency_of_an_ideal_solar_cell_0.5_μm_thick_by_direct_absorption_percent": 0.1}, "structure": {"cell": {"a": 4.578, "c": 8.86}, "sites": [["Al", "2a", 0, 0, 0], ["Ti", "2a", 0, 0, 0.3308], ["Nb", "2a", 0, 0, 0.666], ["O", "4c", 0.1913, 0.1913, 0.1625], ["O", "4c", 0.1953, 0.1953, 0.8384], ["O", "4c", 0.2006, 0.2006, 0.4989]], "relaxed_in": "r²SCAN", "starting_structure": "a guess, made by putting other elements into a known structure and scaling its cell"}, "ground_state": {"method": "r²SCAN", "program": "dft", "energy_above_hull_meV_per_atom": 36, "magnetic_order": "none"}, "notes_on_the_results": {"notes": ["Every transition is moved up by 1.13 eV, which makes the least direct gap 3.48 eV, as in HSE06. That is also its band gap.", "The transition across r²SCAN's least direct gap, at Γ, is forbidden or nearly so: its Kane energy 2|p|²/m is under 0.01 eV. The first transition at that point whose mean Kane energy is 1 eV or more lies 1.49 eV higher.", "Direct absorption that is under 1 per μm, but can still matter in a thick piece, begins at the least direct gap of 3.48 eV.", "The polarisations' onsets lie close together: their spread, from where one reaches 1 per μm to where all do, is 0.06 eV.", "Up to 10 eV, the mean ε₂, smoothed by 0.1 eV, has peaks of 8.0 at 5.1 eV, 8.1 at 5.9 eV and 4.8 at 9.1 eV."]}, "run_times": {"this_property": ["HSE06 single point with band energies (18 atoms, 75 k-points, bands at 5 k-points): 23 s on 16 vCPUs (AMD EPYC).", "r²SCAN single point with independent-particle optics (18 atoms, 100 k-points, 50-point k-mesh for the optics, 129 bands, k·p interpolation between the k-points): 56 s on 4 vCPUs (AMD EPYC).", "r²SCAN single point with independent-particle optics (18 atoms, 100 k-points, 1 k-point for the optics, 45 empty bands): 20 s on 4 vCPUs (AMD EPYC).", "Together these used 11 vCPU-minutes."]}}